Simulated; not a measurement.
{"formula": "Mg2Te3O8", "space_group": "C2/c", "property": "band gap", "method": {"name": "HSE06, without phonons or spin–orbit coupling, but for the values that name the coupling", "program": "dft"}, "notes": ["The change that spin–orbit coupling makes to the gap is from HSE06 made self-consistent with it.", "Coordinates of k are in the reciprocal axes of the conventional cell."], "structure": {"cell": {"a": 12.64, "b": 5.232, "c": 11.616, "beta": 98.52}, "sites": [["Mg", "8f", 0.2322, 0.1917, 0.3528], ["Te", "4e", 0, 0.8405, 0.25], ["Te", "8f", 0.1366, 0.1881, 0.0568], ["O", "8f", 0.0804, 0.0659, 0.3528], ["O", "8f", 0.1143, 0.1334, 0.636], ["O", "8f", 0.2005, 0.3544, 0.1926], ["O", "8f", 0.2369, 0.4916, 0.9733]], "relaxed_in": "r²SCAN", "starting_structure": "a calculated one from the Materials Project"}, "values": {"band_gap_eV": 4.77, "gap_type": "indirect", "valence_top_at": "zone-boundary point k = (0.5, 0.5, −0.5)", "conduction_bottom_at": "zone-boundary point k = (1, 0, 0)", "least_direct_gap_eV": 4.86, "least_direct_gap_at": "zone-boundary point k = (0.5, 0.5, −0.5)", "band_gap_with_spin_orbit_eV": 4.76, "least_direct_gap_with_spin_orbit_eV": 4.83}, "ground_state": {"method": "r²SCAN", "program": "dft", "energy_above_hull_meV_per_atom": 0, "band_gap_eV": 3.93, "band_gap_with_spin_orbit_eV": 3.91, "magnetic_order": "none"}, "notes_on_the_results": {"on_the_method": {"known_error": "In our tests on crystals other than halides to which it gave 4 to 6 eV, HSE06 missed 14 measured band gaps by 0.4 eV on average, nearly always too narrow, and 28 edges of absorption by as much, either way."}}, "run_times": {"this_property": ["HSE06 single point with band energies, 2 runs (26 atoms, 15 k-points): 24 s (bands at 2 k-points) and 28 s (bands at 3 k-points) on 16 vCPUs.", "HSE06+SOC single point with band energies (26 atoms, 15 k-points, bands at 2 k-points): 1.8 min on 32 vCPUs (AMD EPYC).", "Together these used 71 vCPU-minutes."]}}